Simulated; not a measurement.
{"formula": "BaCuNiF7", "space_group": "C2", "property": "surface energy and band edges", "of": {"face": "(1 1 0)", "terminations": ["F, with CuF at 0.29 Å beneath it as cut", "F, with NiF at 0.33 Å beneath it as cut"]}, "method": {"name": "r²SCAN+U (U = 2.4 eV on Ni) on a slab", "program": "dft"}, "notes": ["The slab's two sides differ, so its energy and stress are their means, and any pair of numbers is in the order of the terminations.", "With a U, the d or f electrons at a face may have several states, and no other was sought.", "The slab is bare and stoichiometric. A learned potential (PET-OMat) chose its cut.", "The remaining notes are on the crystal's structure and ground state.", "r²SCAN+U can choose the wrong magnetic order, or give one to a crystal that really has none."], "caution": "Some of these results are doubtful; see the notes after them.", "structure": {"cell": {"a": 10.702, "b": 9.785, "c": 5.472, "beta": 117.38}, "sites": [["Ba", "2a", 0, 0, 0], ["Ba", "2b", 0, 0.3637, 0.5], ["Cu", "4c", 0.1863, 0.5707, 0.1291], ["Ni", "4c", 0.1894, 0.7933, 0.6322], ["F", "2a", 0, 0.4929, 0], ["F", "2b", 0, 0.8766, 0.5], ["F", "4c", 0.1243, 0.2244, 0.2594], ["F", "4c", 0.1261, 0.6337, 0.7671], ["F", "4c", 0.1312, 0.7286, 0.2496], ["F", "4c", 0.1352, 0.1375, 0.7649], ["F", "4c", 0.2443, 0.4722, 0.469], ["F", "4c", 0.2429, 0.4056, 0.0137]], "relaxed_in": "r²SCAN+U (U = 2.4 eV on Ni)", "starting_structure": "a guess, made by putting other elements into another crystal's structure, and relaxing or resizing it with learned potentials", "slab": {"atoms": 120, "thickness_A": 20.5, "surface_cell": {"a": 5.47, "b": 13.65, "gamma": 87.7}}}, "values": {"mean_surface_energy_J_per_m2": null, "ionisation_energy_eV": null, "electron_affinity_eV": null}, "ground_state": {"method": "r²SCAN+U", "program": "dft", "energy_above_hull_meV_per_atom": 0, "magnetic_order": "antiferromagnetic"}, "notes_on_the_results": {"notes": ["Those differ slightly, which adds to the error of any difference between the runs, and can by itself fail a check.", "As cut, the slab has an electric field inside, from a polar cut or from charge that passes between its sides, and it wasn't relaxed. Another termination of this face needn't have one. Such a field tilts a slab's levels, and makes its energy depend on its thickness. So its figures are unreliable, and none is given as a value.", "The cut breaks 10.7 Ba–F (2.90 to 3.02 Å), 5.4 Cu–F (1.93 to 1.94 Å) and 5.4 Ni–F (1.99 to 2.06 Å) bonds per nm², for the two new faces together.", "The remaining notes are on the crystal's structure and ground state.", "The crystal has moments on Cu, which has no U, and in our tests on such compounds the gap in r²SCAN+U was typically a third of HSE06's."], "on_the_method": {"known_error": "None applies, since it gives no value."}}, "run_times": {"this_property": ["The learned potential PET-OMat, first guess at the structure, which DFT may not use (40 atoms): 11 s on 4 vCPUs (AMD EPYC).", "The learned potential PET-OMat, screening and relaxations of candidate slabs, 5 runs: from 13 s (at most 96 atoms) to 9.0 min (at most 200 atoms, 10 faces) on 16 vCPUs (AMD EPYC), summing to 17 min.", "r²SCAN+U single point, 17 runs (spin-polarised): from 61 s (40 atoms, 72 k-points) to 24 min (240 atoms, 6 k-points, cell with vacuum) on 16 vCPUs (AMD EPYC), summing to 2.3 h.", "r²SCAN+U single point, 7 runs (spin-polarised, cell with vacuum): from 12 min (160 atoms, 18 k-points) to 41 min (240 atoms, 18 k-points) on 32 vCPUs, summing to 2.8 h.", "r²SCAN+U relaxation in a fixed cell, 2 runs (6 k-points, spin-polarised, cell with vacuum): 1.7 h (120 atoms, 9 steps) and 4.4 h (160 atoms, 12 steps) on 32 vCPUs.", "r²SCAN+U relaxation in a fixed cell, 5 runs (spin-polarised, cell with vacuum): from 9.6 min (120 atoms, 21 k-points, 5 steps) to 22 min (200 atoms, 12 k-points, 6 steps) on 32 vCPUs (AMD EPYC), summing to 73 min.", "r²SCAN+U relaxation in a fixed cell, 2 runs (80 atoms, spin-polarised, cell with vacuum): 2.8 min (10 k-points, 6 steps) and 4.9 min (21 k-points, 5 steps) on 16 vCPUs (AMD EPYC).", "r²SCAN+U single point with band energies, 2 runs (spin-polarised, cell with vacuum): 35 min (200 atoms, 24 k-points, bands at 14 k-points) and 37 min (240 atoms, 18 k-points, bands at 9 k-points) on 32 vCPUs (AMD EPYC).", "r²SCAN+U single point with band energies, 3 runs (spin-polarised): from 22 s (40 atoms, 16 k-points, bands at 1 k-point) to 20 min (120 atoms, 40 k-points, bands at 22 k-points, cell with vacuum) on 16 vCPUs (AMD EPYC), summing to 21 min.", "HSE06 single point with band energies (40 atoms, 16 k-points, bands at 1 k-point, spin-polarised): 90 s on 32 vCPUs (AMD EPYC).", "HSE06 single point (120 atoms, 4 k-points, spin-polarised, cell with vacuum): 25 min on 16 vCPUs (AMD EPYC).", "HSE06 single point (80 atoms, 8 k-points, spin-polarised, cell with vacuum): 15 min on 32 vCPUs (AMD EPYC).", "r²SCAN+U relaxation in a fixed cell, with its SCF unconverged, 2 runs (160 atoms, 6 k-points, spin-polarised, cell with vacuum): 87 min to 2.7 h each on 32 vCPUs (Intel Xeon).", "r²SCAN+U relaxation in a fixed cell, out of memory (160 atoms, 6 k-points, spin-polarised, cell with vacuum): 23 s on 32 vCPUs (AMD EPYC).", "Together these used 561 vCPU-hours.", "These runs were for 6 cuts of its faces together."]}}